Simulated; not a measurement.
{"material": "Co(0001) on BP(110) (zinc blende structure)", "family": "metal films on ceramics with which they would react", "design": {"metal": "Co(0001)", "substrate": "BP(110)"}, "interface": "Co(0001) on BP(110) (zinc blende structure)", "metal_structure": "hcp", "model": "A clean film on a clean face, at 0 K. It is strained to a common cell with at least six of its atoms to a layer, and never to a smaller one or a multiple of that, even where the two lattices match, so it usually meets the face at many different sites. The work of adhesion is the work to part them, or twice the metal's surface energy if that is less. The contact angle follows from it by the Young–Dupré equation.", "method": "r²SCAN+rVV10 with PAW at 450 eV, in the DFT code. The learned potential PET-MAD searched for the face's reconstruction and the film's placing, and DFT relaxed the lowest that it found, with the ceramic's lower half held and the film's outer layers rigid. There is no dipole correction. Each material's crystal and surface energy, and an insulator's band edges, were calculated once beforehand, and aren't among this design's timed runs.", "check_against_measurements": {"summary": "This method failed its check. On 45 pairs that would react, changes in the work of adhesion were 1.3 J/m² from those of liquid drops, mostly read at second hand, where 0.45 was allowed and predicting none gives 0.94. Under half of the large changes had the right sign. The drops' works were divided by 0.78, for temperature. A real drop lies on the products of its reaction, while this film lies on the unreacted crystal. The angle was not scored, and the height and any barrier are unchecked.", "properties": {}}, "warnings": ["The pair was screened for reactions by a potential with no spin, which can miss this metal's."], "work_of_adhesion_J_per_m2": 3.01, "work_to_part_J_per_m2": 3.01, "work_to_part_before_sides_relax_J_per_m2": 4.27, "work_to_part_by_PET_MAD_J_per_m2": 3.7, "given_back_as_sides_relax_J_per_m2": {"film": 0.14, "ceramic": 1.11}, "contact_angle_degrees": 79, "metal_surface_energy_J_per_m2": 2.55, "ceramic_surface_energy_mean_of_both_faces_J_per_m2": 2.31, "first_layer_above_highest_ceramic_atom_angstrom": 1.75, "first_layer_to_nearest_ceramic_atom": {"Co–B": {"least_angstrom": 2.07, "mean_angstrom": 2.42, "film_atoms": 11, "film_atoms_near_the_least": 8, "near_means_within_angstrom": 0.35}, "Co–P": {"least_angstrom": 2.17, "mean_angstrom": 2.45, "film_atoms": 11, "film_atoms_near_the_least": 9, "near_means_within_angstrom": 0.35}}, "in_the_top_angstrom_of_a_cell_of_the_bare_face": "1 P and 1 B", "area_angstrom2": 58.0, "film_principal_strains": [0.0342, -0.0301], "angle_as_laid_between_film_shortest_in_plane_bond_and_face_shortest_repeat_degrees": 19.5, "k_mesh": [4, 3, 1], "electron_barrier_with_HSE06_edges_eV": 1.24, "ceramic_HSE06_gap_on_its_mesh_eV": 1.99, "barrier_range_over_the_middle_atoms_eV": 0.22, "barrier_definition": "The bulk's HSE06 conduction edge, lined up on the electrostatic potential at the slab's middle atoms, less the slab's r²SCAN+rVV10 Fermi level. The range is the span of those atoms' line-ups. That span is between single sites of a thin, relaxed slab, and isn't the mean's error. In 173 test designs the innermost atoms alone moved the mean by at most about 0.25 eV.", "bulk_HSE06_and_r2SCAN_edges_seconds_on_16_CPUs": 7, "structure_relaxed_by_PET_MAD": {"cell_angstrom": [[6.406, 0.0, 0.0], [0.0, 9.06, 0.0], [0.0, 0.0, 26.719]], "elements": ["B", "B", "B", "B", "P", "P", "P", "P", "B", "B", "B", "B", "P", "P", "P", "P", "B", "B", "B", "B", "P", "P", "P", "P", "B", "B", "B", "B", "P", "P", "P", "P", "B", "B", "B", "B", "P", "P", "P", "P", "B", "B", "B", "B", "P", "P", "P", "P", "Co", "Co", "Co", "Co", "Co", "Co", "Co", "Co", "Co", "Co", "Co", "Co", "Co", "Co", "Co", "Co", "Co", "Co", "Co", "Co", "Co", "Co", "Co", "Co", "Co", "Co", "Co", "Co", "Co", "Co", "Co", "Co", "Co", "Co", "Co", "Co", "Co", "Co", "Co", "Co", "Co", "Co", "Co", "Co"], "positions_angstrom": [[1.602, 2.015, 5.973], [1.602, 6.545, 5.973], [4.805, 2.015, 5.973], [4.805, 6.545, 5.973], [0.0, 1.071, 5.5], [0.0, 5.601, 5.5], [3.204, 1.071, 5.5], [3.204, 5.601, 5.5], [0.0, 9.059, 7.23], [0.0, 4.529, 7.23], [3.203, 9.059, 7.23], [3.203, 4.529, 7.23], [1.602, 3.426, 7.231], [1.602, 7.956, 7.231], [4.805, 3.426, 7.231], [4.805, 7.956, 7.231], [1.602, 2.265, 8.842], [1.602, 6.795, 8.842], [4.805, 2.265, 8.842], [4.805, 6.795, 8.842], [0.0, 1.132, 8.842], [0.0, 5.662, 8.842], [3.203, 1.132, 8.842], [3.203, 5.662, 8.842], [-0.014, -0.026, 10.394], [0.012, 4.543, 10.478], [3.202, -0.041, 10.401], [3.202, 4.548, 10.507], [1.599, 3.414, 10.468], [1.59, 7.929, 10.414], [4.804, 3.428, 10.468], [4.817, 7.904, 10.427], [1.555, 2.192, 11.984], [1.629, 6.862, 12.024], [4.75, 2.232, 11.995], [4.873, 6.808, 12.048], [6.356, 1.092, 11.964], [6.475, 5.645, 12.133], [3.172, 1.101, 11.949], [3.224, 5.753, 12.125], [0.031, 9.236, 13.673], [0.331, 4.712, 13.869], [3.345, 9.207, 13.6], [3.057, 5.429, 14.066], [1.436, 2.687, 13.855], [1.639, 7.976, 13.688], [4.562, 2.776, 13.877], [4.815, 7.938, 13.668], [6.435, 7.925, 15.25], [4.239, 6.816, 15.362], [8.364, 6.566, 15.32], [7.267, 10.187, 15.274], [4.933, 9.864, 15.06], [9.189, 8.791, 15.444], [8.196, 13.34, 15.161], [6.134, 12.201, 15.16], [9.452, 11.226, 15.24], [6.196, 14.616, 15.485], [4.132, 13.513, 15.306], [7.65, 9.035, 17.302], [5.262, 8.268, 17.269], [9.411, 7.404, 17.332], [8.205, 11.584, 17.243], [5.926, 10.708, 17.235], [3.595, 9.959, 17.284], [8.88, 14.062, 17.278], [6.526, 13.218, 17.319], [4.157, 12.3, 17.308], [7.061, 6.652, 17.332], [4.749, 14.786, 17.358], [6.716, 7.989, 19.216], [4.386, 7.165, 19.216], [8.463, 6.341, 19.216], [7.298, 10.46, 19.216], [4.968, 9.636, 19.216], [9.045, 8.812, 19.216], [7.88, 12.93, 19.216], [5.551, 12.107, 19.216], [9.628, 11.283, 19.216], [6.133, 14.578, 19.216], [3.804, 13.754, 19.216], [7.686, 9.087, 21.22], [5.357, 8.263, 21.22], [9.434, 7.44, 21.22], [8.269, 11.558, 21.22], [5.939, 10.734, 21.22], [3.61, 9.91, 21.22], [8.851, 14.029, 21.22], [6.522, 13.205, 21.22], [4.192, 12.381, 21.22], [7.104, 6.616, 21.22], [4.774, 14.852, 21.22]]}, "structure_relaxed_by_DFT": {"cell_angstrom": [[6.406, 0.0, 0.0], [0.0, 9.06, 0.0], [0.0, 0.0, 26.719]], "elements": ["B", "B", "B", "B", "P", "P", "P", "P", "B", "B", "B", "B", "P", "P", "P", "P", "B", "B", "B", "B", "P", "P", "P", "P", "B", "B", "B", "B", "P", "P", "P", "P", "B", "B", "B", "B", "P", "P", "P", "P", "B", "B", "B", "B", "P", "P", "P", "P", "Co", "Co", "Co", "Co", "Co", "Co", "Co", "Co", "Co", "Co", "Co", "Co", "Co", "Co", "Co", "Co", "Co", "Co", "Co", "Co", "Co", "Co", "Co", "Co", "Co", "Co", "Co", "Co", "Co", "Co", "Co", "Co", "Co", "Co", "Co", "Co", "Co", "Co", "Co", "Co", "Co", "Co", "Co", "Co"], "positions_angstrom": [[1.602, 2.015, 5.973], [1.602, 6.545, 5.973], [4.805, 2.015, 5.973], [4.805, 6.545, 5.973], [0.0, 1.071, 5.5], [0.0, 5.601, 5.5], [3.204, 1.071, 5.5], [3.204, 5.601, 5.5], [0.0, 9.059, 7.23], [0.0, 4.529, 7.23], [3.203, 9.059, 7.23], [3.203, 4.529, 7.23], [1.602, 3.426, 7.231], [1.602, 7.956, 7.231], [4.805, 3.426, 7.231], [4.805, 7.956, 7.231], [1.602, 2.265, 8.842], [1.602, 6.795, 8.842], [4.805, 2.265, 8.842], [4.805, 6.795, 8.842], [0.0, 1.132, 8.842], [0.0, 5.662, 8.842], [3.203, 1.132, 8.842], [3.203, 5.662, 8.842], [-0.005, -0.015, 10.44], [0.013, 4.558, 10.475], [3.211, -0.022, 10.436], [3.215, 4.557, 10.462], [1.61, 3.43, 10.417], [1.597, 7.921, 10.453], [4.82, 3.427, 10.436], [4.811, 7.907, 10.453], [1.609, 2.224, 11.919], [1.617, 6.806, 12.076], [4.817, 2.258, 11.987], [4.828, 6.781, 12.078], [6.421, 1.137, 12.02], [6.422, 5.651, 12.159], [3.223, 1.156, 11.99], [3.193, 5.68, 12.106], [0.079, 9.165, 13.654], [-0.0, 4.426, 13.736], [3.315, 9.201, 13.6], [3.102, 4.477, 13.638], [1.577, 3.232, 13.544], [1.708, 7.999, 13.672], [4.704, 3.359, 13.6], [4.869, 8.031, 13.62], [6.799, 8.127, 15.54], [4.498, 7.236, 15.62], [8.577, 6.524, 15.442], [7.423, 10.614, 15.269], [5.104, 9.785, 15.403], [9.176, 8.94, 15.581], [8.04, 13.194, 15.516], [5.722, 12.266, 15.565], [9.751, 11.347, 15.33], [6.237, 14.739, 15.494], [3.938, 13.933, 15.556], [7.723, 9.247, 17.432], [5.393, 8.413, 17.468], [9.463, 7.554, 17.494], [8.303, 11.692, 17.388], [5.998, 10.853, 17.432], [3.658, 10.066, 17.449], [8.921, 14.178, 17.473], [6.579, 13.349, 17.477], [4.229, 12.483, 17.435], [7.157, 6.748, 17.457], [4.832, 14.97, 17.529], [6.916, 8.124, 19.499], [4.586, 7.3, 19.499], [8.663, 6.477, 19.499], [7.498, 10.595, 19.499], [5.169, 9.771, 19.499], [9.246, 8.948, 19.499], [8.081, 13.066, 19.499], [5.751, 12.242, 19.499], [9.828, 11.418, 19.499], [6.334, 14.713, 19.499], [4.004, 13.889, 19.499], [7.887, 9.222, 21.503], [5.557, 8.398, 21.503], [9.634, 7.575, 21.503], [8.469, 11.693, 21.503], [6.139, 10.869, 21.503], [3.81, 10.046, 21.503], [9.051, 14.164, 21.503], [6.722, 13.34, 21.503], [4.392, 12.517, 21.503], [7.304, 6.751, 21.503], [4.975, 14.988, 21.503]]}, "notes_on_the_results": {"warnings": ["By PET-MAD's energies of known phases, these two would react, by 0.46 eV an atom. This is their contact before any new phase has grown."]}, "run_times": ["search of a film's placings with PET-MAD (92 atoms): 110 s on 16 vCPUs (AMD EPYC).", "r²SCAN+rVV10 relaxation of a slab, 6 runs (44 to 92 atoms): 53 to 3,359 s each on 16 vCPUs (AMD EPYC, Intel Xeon).", "r²SCAN+rVV10 levels of a slab (92 atoms): 149 s on 16 vCPUs (AMD EPYC)."]}